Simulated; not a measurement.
{"material": "amorphous SiO₂/largely crystalline HfO₂ with an oxide layer of 50% Al and 50% Ta, at 10.9×10¹⁴ cations/cm²", "family": "thinner and thicker dipole layers between amorphous silica and largely crystalline hafnia", "design": {"dopant": "Ta", "codopant": "Al", "share": 50, "cations": 12}, "added_cations_1e14_per_cm2": {"Al": 5.44, "Ta": 5.44}, "method": "Learned potentials made this structure. NEP89 quenched the two films, and PET-MAD relaxed them, and then, with every mass set to 25 u, melted the middle of the stack at 5000 K, held it at 3200 K for 4.5 ps, cooled it to 1400 K in 9 ps and then to 100 K, and relaxed it. r²SCAN at 500 eV (PAW, Γ point, dipole correction) then relaxed it for up to 12 steps, towards 0.12 eV/Å. Atoms tagged 0 stayed where the potentials put them, and those tagged 2 moved as one body. The undoped stacks' and crystalline oxides' values were calculated beforehand in the DFT code, with the same PAW files. A threshold shift is the vacuum step of a blank, which is the same stack with a layer of HfO₂, less this stack's. The blank's layer has as many cations as this one. What HSE06 adds to the blank is taken from a blank with eight. No cell was tested for whether bonds still join the silica to the hafnia.", "check_against_measurements": "At this dose the method failed its check. With La, Al and Y, mean shifts from the blank were 0.37 V off, where predicting no shift gives 0.29, though the three came out in the measured order. From the stack with no layer, which wasn't the check's zero, they were 0.20 V off. The measured values were interpolated or scaled from other doses, and the other elements and quantities are unchecked at this one. Measured with Al alone, in other stacks: +40 mV for each 10¹⁴/cm² (Suarez-Segovia et al., IEEE Electron Device Letters), and +0.12 V for 0.56 nm of its oxide (Zheng et al., IEEE Transactions on Electron Devices, 2022). Measured with Ta alone, in other stacks: about +0.1 V from a cap of unknown dose (Sato et al., VLSI Symposium 2008).", "limits": "There is no silicon channel, gate metal or fixed charge, and the layer was put at the interface by hand. The potentials have no explicit long-range electrostatics. PET-MAD's energies favour large dipoles more than r²SCAN's do, so it probably exaggerates differences between layers. The slab's free faces can set its gap. The melt's height is fixed by an assumed volume for each oxide, which the added thickness mostly repeats.", "note": "This is one small glass. Its step scatters from glass to glass by 0.6 to 1.2 V, depending on the layer, so only the mean of many is a prediction. A state's shares are as the DFT code divides it among the atoms, and another division would give other shares.", "zero_of_the_shifts": "The blank only adds HfO₂ to HfO₂, which should shift nothing, yet its vacuum step lies 0.41 ± 0.05 V from that of the stack with no layer, for an unknown cause. So the zero of these shifts is unsure by about that much, and those from the blank were mostly more negative than the measured ones.", "threshold_shift_of_all_cells_V": {"mean": 0.024, "standard_error": 0.073, "cells": 128, "mean_from_the_stack_with_no_layer": 0.434}, "r2SCAN": {"vacuum_step_hafnia_less_silica_eV": -1.727, "slab_gap_eV": 4.122, "highest_filled_state_shares": {"O": 0.95, "Si": 0.0, "Hf": 0.04, "Ta": 0.01, "Al": 0.01}, "lowest_empty_state_shares": {"O": 0.39, "Si": 0.0, "Hf": 0.6, "Ta": 0.01, "Al": 0.0}, "threshold_shift_V": -0.104, "largest_force_left_eV_per_angstrom": 0.114, "dopants": {"Al": {"effective_coordination_number": 4.69, "oxygen_bond_angstrom": 1.829, "share_of_its_oxygens_on_Si": 0.04, "share_of_its_oxygens_on_Hf": 0.52}, "Ta": {"effective_coordination_number": 4.64, "oxygen_bond_angstrom": 1.914, "share_of_its_oxygens_on_Si": 0.11, "share_of_its_oxygens_on_Hf": 0.37}}, "Si_O_Si_bridges": 46, "oxygens_on_one_Si": 4, "O_O_bonds": 0}, "structure_from_the_learned_potentials": {"cell_angstrom": [10.5, 10.5, 31.0], "elements": "O Si O Si O O O Si Si Si Si O O O O O O O Si O O O O O O O O Si Si O O O Si Si Si Si O O O O O Si O Si Si O O Si O O O Si Si Si O O Si O O O O O O O O O O Si Si O O Si O O O Hf Hf O O O O Hf Hf O O Hf O O O Hf Hf O Hf O O O O O O Hf Hf Hf O Hf Hf O O O O O O O O O Hf Hf Hf O O O O Hf Hf O O O Hf O O Hf O Hf Hf O Hf O O O O Hf O O O O O Ta O O Ta Al O Ta O Al O O O Al O Ta O O Ta O Al O O O O Al Ta O O O O O Al O O O", "tags": "000111001000100001110011001000101100001100001110000111111100111110111110122111221122221221111121112222111211111111122221222222111121212122122222111111111111111111111111111111111111", "positions_angstrom": [[5.39, 8.342, 6.091], [2.246, 3.444, 6.174], [2.34, 6.485, 8.159], [2.432, 8.934, 11.769], [9.097, 5.217, 10.917], [6.223, 9.361, 13.16], [1.194, 2.421, 5.457], [0.856, 8.887, 6.673], [7.838, 4.366, 10.37], [4.861, 2.137, 6.789], [2.404, 6.354, 6.53], [0.125, 1.775, 7.782], [9.67, 9.391, 10.56], [1.341, 10.381, 6.236], [5.27, 7.155, 8.406], [6.27, 3.005, 6.801], [5.158, 4.375, 8.649], [3.446, 3.777, 10.402], [1.674, 1.277, 11.44], [5.698, 6.818, 12.869], [3.773, 2.955, 5.882], [7.704, 4.504, 8.685], [8.849, 9.767, 12.995], [3.308, 4.852, 12.921], [3.962, 6.274, 6.161], [1.108, 8.76, 8.27], [2.44, 8.03, 10.412], [6.443, 4.4, 7.654], [5.823, 9.786, 6.704], [7.312, 9.922, 6.115], [7.364, 0.233, 10.432], [1.628, 7.661, 5.934], [6.531, 5.427, 12.982], [6.986, 1.653, 11.112], [0.986, 2.712, 8.762], [5.941, 8.342, 9.262], [6.418, 5.698, 6.662], [5.719, 9.681, 8.333], [2.677, 0.011, 11.449], [0.926, 8.838, 12.423], [4.353, 1.982, 8.34], [0.433, 1.247, 6.278], [5.031, 0.62, 6.231], [8.786, 10.09, 6.668], [10.149, 9.8, 12.057], [5.343, 8.45, 10.754], [3.675, 8.468, 12.704], [1.553, 7.498, 9.172], [9.752, 8.802, 6.405], [9.444, 0.815, 5.816], [1.853, 4.984, 5.839], [2.586, 3.999, 11.75], [0.104, 5.184, 10.382], [5.273, 8.292, 12.378], [0.233, 0.821, 12.023], [2.203, 2.529, 12.316], [7.432, 10.416, 13.51], [5.572, 2.28, 10.582], [0.121, 3.906, 9.409], [8.699, 10.322, 8.284], [7.558, 8.26, 9.461], [6.678, 4.894, 11.418], [5.861, 4.421, 14.028], [0.315, 6.631, 9.718], [1.58, 1.767, 9.908], [2.088, 3.343, 7.773], [1.255, 4.904, 11.485], [8.344, 9.674, 9.694], [4.621, 3.088, 9.521], [8.069, 2.785, 10.689], [7.046, 1.305, 12.704], [5.295, 6.881, 6.804], [9.871, 7.732, 14.931], [7.704, 0.556, 25.539], [7.376, 9.306, 23.726], [4.609, 5.73, 21.372], [6.435, 0.508, 19.293], [0.101, 9.212, 19.783], [10.145, 0.561, 25.488], [4.847, 9.312, 23.529], [7.484, 7.535, 18.9], [1.964, 3.925, 19.839], [1.014, 4.056, 24.014], [2.453, 4.054, 25.541], [4.894, 7.56, 25.488], [8.85, 5.806, 25.114], [7.768, 2.108, 18.481], [7.704, 4.056, 25.543], [2.127, 2.306, 23.727], [9.919, 2.404, 21.486], [9.01, 8.885, 18.382], [0.682, 4.274, 18.009], [7.161, 3.849, 19.856], [5.82, 0.524, 21.824], [2.454, 0.555, 25.54], [3.282, 3.977, 18.132], [5.6, 9.188, 19.915], [5.888, 5.464, 19.754], [7.376, 2.307, 23.727], [3.598, 5.805, 25.116], [3.599, 9.304, 25.114], [6.264, 4.057, 24.016], [0.72, 4.183, 21.795], [9.745, 5.916, 21.49], [9.547, 9.606, 21.51], [2.126, 9.306, 23.726], [2.85, 5.877, 19.602], [1.854, 2.218, 16.384], [8.692, 4.051, 21.155], [0.596, 2.275, 19.905], [3.42, 4.078, 21.401], [5.992, 4.067, 21.888], [5.818, 2.354, 19.971], [4.488, 2.575, 16.039], [4.54, 2.26, 21.482], [1.013, 0.556, 24.015], [8.85, 2.306, 25.116], [10.145, 4.061, 25.485], [10.099, 2.313, 23.53], [0.713, 7.459, 21.88], [7.705, 7.556, 25.54], [1.014, 7.556, 24.012], [8.849, 9.306, 25.115], [2.454, 7.554, 25.539], [10.098, 9.315, 23.529], [10.098, 5.815, 23.529], [4.367, 9.295, 21.461], [3.312, 0.588, 21.635], [8.678, 0.921, 21.57], [1.795, 7.531, 20.163], [2.126, 5.804, 23.726], [1.892, 0.553, 20.111], [6.264, 7.556, 24.015], [0.667, 0.486, 21.853], [6.263, 0.555, 24.014], [1.804, 7.14, 14.751], [7.377, 5.805, 23.728], [10.145, 7.561, 25.485], [5.957, 7.525, 21.846], [3.599, 2.305, 25.116], [4.849, 2.312, 23.532], [4.894, 4.06, 25.487], [4.895, 0.557, 25.487], [4.848, 5.814, 23.531], [8.227, 5.056, 18.632], [0.905, 8.173, 16.164], [3.399, 7.399, 21.558], [10.265, 9.753, 17.062], [8.126, 1.372, 16.619], [0.993, 0.605, 16.674], [8.591, 7.575, 21.447], [2.475, 5.426, 14.546], [7.254, 6.96, 16.258], [7.034, 8.128, 20.534], [6.049, 4.612, 17.035], [2.787, 9.24, 20.023], [3.124, 2.193, 19.76], [5.8, 3.638, 15.587], [7.606, 10.235, 17.678], [6.386, 6.22, 17.879], [9.974, 1.859, 16.435], [7.694, 0.221, 15.073], [3.5, 2.119, 17.538], [4.698, 6.904, 17.867], [0.484, 3.465, 16.401], [9.514, 4.878, 16.235], [9.792, 7.204, 17.404], [3.525, 5.41, 16.007], [1.695, 9.767, 15.657], [9.881, 5.511, 18.12], [8.731, 6.336, 15.331], [8.005, 5.811, 13.673], [8.028, 9.623, 20.114], [4.876, 0.869, 18.102], [0.143, 6.108, 19.729], [7.288, 2.713, 15.766], [3.234, 5.898, 17.748], [2.084, 0.586, 18.091], [1.106, 4.293, 14.924], [1.943, 7.272, 17.537]]}, "structure_after_r2SCAN": {"cell_angstrom": [10.5, 10.5, 31.0], "elements": "O Si O Si O O O Si Si Si Si O O O O O O O Si O O O O O O O O Si Si O O O Si Si Si Si O O O O O Si O Si Si O O Si O O O Si Si Si O O Si O O O O O O O O O O Si Si O O Si O O O Hf Hf O O O O Hf Hf O O Hf O O O Hf Hf O Hf O O O O O O Hf Hf Hf O Hf Hf O O O O O O O O O Hf Hf Hf O O O O Hf Hf O O O Hf O O Hf O Hf Hf O Hf O O O O Hf O O O O O Ta O O Ta Al O Ta O Al O O O Al O Ta O O Ta O Al O O O O Al Ta O O O O O Al O O O", "tags": "000111001000100001110011001000101100001100001110000111111100111110111110122111221122221221111121112222111211111111122221222222111121212122122222111111111111111111111111111111111111", "positions_angstrom": [[5.39, 8.342, 6.091], [2.246, 3.444, 6.174], [2.34, 6.485, 8.159], [2.399, 8.94, 11.761], [9.076, 5.208, 10.911], [6.178, 9.326, 13.105], [1.194, 2.421, 5.457], [0.856, 8.887, 6.673], [7.83, 4.354, 10.345], [4.861, 2.137, 6.789], [2.404, 6.354, 6.53], [0.125, 1.775, 7.782], [9.686, 9.411, 10.514], [1.341, 10.381, 6.236], [5.27, 7.155, 8.406], [6.27, 3.005, 6.801], [5.158, 4.375, 8.649], [3.397, 3.77, 10.341], [1.658, 1.28, 11.439], [5.612, 6.789, 12.777], [3.773, 2.955, 5.882], [7.704, 4.504, 8.685], [8.792, 9.767, 12.901], [3.321, 4.88, 12.817], [3.962, 6.274, 6.161], [1.108, 8.76, 8.27], [2.432, 8.028, 10.412], [6.443, 4.4, 7.654], [5.823, 9.786, 6.704], [7.312, 9.922, 6.115], [7.346, 0.233, 10.408], [1.628, 7.661, 5.934], [6.433, 5.4, 12.85], [6.958, 1.652, 11.078], [0.986, 2.712, 8.762], [5.941, 8.342, 9.262], [6.418, 5.698, 6.662], [5.719, 9.681, 8.333], [2.658, 0.013, 11.45], [0.888, 8.838, 12.388], [4.353, 1.982, 8.34], [0.433, 1.247, 6.278], [5.031, 0.62, 6.231], [8.786, 10.09, 6.668], [10.127, 9.808, 12.019], [5.288, 8.468, 10.722], [3.628, 8.46, 12.701], [1.553, 7.498, 9.172], [9.752, 8.802, 6.405], [9.444, 0.815, 5.816], [1.853, 4.984, 5.839], [2.571, 3.995, 11.701], [0.083, 5.184, 10.377], [5.212, 8.276, 12.334], [0.218, 0.828, 12.027], [2.206, 2.534, 12.298], [7.373, 10.391, 13.416], [5.546, 2.288, 10.573], [0.121, 3.906, 9.409], [8.699, 10.322, 8.284], [7.552, 8.256, 9.48], [6.604, 4.882, 11.297], [5.773, 4.38, 13.879], [0.311, 6.628, 9.715], [1.564, 1.759, 9.906], [2.088, 3.343, 7.773], [1.221, 4.899, 11.496], [8.335, 9.675, 9.685], [4.607, 3.092, 9.506], [8.056, 2.776, 10.678], [6.981, 1.297, 12.663], [5.295, 6.881, 6.804], [9.731, 7.739, 14.681], [7.368, 0.548, 25.24], [7.04, 9.298, 23.427], [4.309, 5.724, 21.074], [6.18, 0.507, 19.099], [-0.182, 9.174, 19.502], [9.809, 0.553, 25.19], [4.511, 9.304, 23.231], [7.23, 7.531, 18.61], [1.687, 3.906, 19.571], [0.678, 4.048, 23.716], [2.117, 4.047, 25.242], [4.558, 7.552, 25.189], [8.514, 5.798, 24.816], [7.578, 2.123, 18.314], [7.368, 4.048, 25.245], [1.791, 2.298, 23.428], [9.605, 2.386, 21.178], [8.758, 8.874, 18.116], [0.494, 4.298, 17.753], [6.881, 3.859, 19.547], [5.53, 0.519, 21.491], [2.118, 0.547, 25.242], [3.071, 3.958, 17.898], [5.322, 9.164, 19.629], [5.633, 5.503, 19.484], [7.04, 2.299, 23.429], [3.262, 5.797, 24.817], [3.263, 9.296, 24.816], [5.928, 4.049, 23.717], [0.411, 4.166, 21.502], [9.442, 5.89, 21.192], [9.26, 9.572, 21.223], [1.79, 9.298, 23.428], [2.612, 5.871, 19.342], [1.661, 2.238, 16.101], [8.387, 4.036, 20.877], [0.316, 2.264, 19.612], [3.118, 4.074, 21.129], [5.672, 4.066, 21.598], [5.53, 2.376, 19.682], [4.275, 2.551, 15.789], [4.241, 2.27, 21.182], [0.677, 0.548, 23.717], [8.514, 2.298, 24.818], [9.809, 4.053, 25.186], [9.763, 2.305, 23.232], [0.39, 7.463, 21.591], [7.369, 7.548, 25.242], [0.678, 7.548, 23.714], [8.513, 9.298, 24.816], [2.118, 7.546, 25.24], [9.762, 9.307, 23.23], [9.762, 5.807, 23.231], [4.066, 9.279, 21.155], [3.018, 0.578, 21.356], [8.374, 0.902, 21.274], [1.515, 7.523, 19.882], [1.79, 5.796, 23.428], [1.614, 0.548, 19.838], [5.928, 7.548, 23.716], [0.357, 0.473, 21.556], [5.927, 0.547, 23.716], [1.687, 7.204, 14.559], [7.041, 5.797, 23.43], [9.809, 7.553, 25.187], [5.644, 7.52, 21.553], [3.263, 2.297, 24.818], [4.513, 2.304, 23.234], [4.558, 4.052, 25.189], [4.559, 0.55, 25.188], [4.512, 5.807, 23.232], [8.003, 5.082, 18.385], [0.715, 8.215, 15.924], [3.087, 7.396, 21.284], [10.037, 9.774, 16.822], [7.972, 1.37, 16.467], [0.768, 0.639, 16.404], [8.273, 7.53, 21.16], [2.315, 5.478, 14.335], [7.044, 6.908, 15.972], [6.738, 8.098, 20.244], [5.834, 4.537, 16.896], [2.501, 9.233, 19.729], [2.846, 2.18, 19.497], [5.615, 3.597, 15.419], [7.374, 10.258, 17.494], [6.145, 6.231, 17.592], [9.803, 1.901, 16.239], [7.632, 0.166, 14.974], [3.281, 2.107, 17.287], [4.464, 6.915, 17.572], [0.307, 3.497, 16.135], [9.321, 4.843, 16.019], [9.553, 7.194, 17.115], [3.326, 5.384, 15.807], [1.468, 9.817, 15.386], [9.651, 5.5, 17.851], [8.601, 6.338, 15.127], [7.922, 5.77, 13.48], [7.747, 9.58, 19.857], [4.642, 0.846, 17.864], [-0.118, 6.104, 19.45], [7.083, 2.655, 15.6], [2.999, 5.898, 17.516], [1.847, 0.591, 17.82], [0.917, 4.365, 14.675], [1.706, 7.282, 17.325]]}, "run_times": ["melt and quench of 2 cells with the learned potential PET-MAD, 64 runs (180 atoms): 3,320 to 6,117 s each on 4 vCPUs (AMD EPYC, Intel Xeon).", "r²SCAN relaxation, 128 runs (180 atoms): 128 to 906 s each on 16 vCPUs (AMD EPYC, Intel Xeon).", "HSE06 single point, 4 runs (180 atoms): 454 to 671 s each on 16 vCPUs (AMD EPYC)."]}